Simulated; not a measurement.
{"formula": "SrAg3As2", "space_group": "C2/m", "property": "Bader charges", "method": {"name": "r²SCAN, with Bader's analysis of the density", "program": "our DFT code", "known_error": "In our tests on over 100 crystals, our DFT code's and VASP's mean charges of an element differed by 0.01 e in the median, and by about 0.3 e at most, in perchlorates, where our DFT code's match a calculation with all the electrons."}, "notes": ["Sites are numbered by element in the order of the structure's list, and are given only where an element's atoms differ by 0.05 e or more.", "A Bader charge is not an oxidation state: in a salt it's usually smaller, and in an alloy it also counts how the atoms share the space.", "Our own script averages the atoms' charges, and gives any maximum of the density on a bond between two like atoms of a non-metal or metalloid to those atoms.", "Electrons between the atoms, as in an electride, count as an atom's unless the density has a maximum there."], "values": {"mean_charges_e": {"Sr": 1.45, "Ag": 0.03, "As": -0.76}, "charges_of_unlike_sites_e": {"Ag1": 0.05, "Ag2": 0.03, "Ag3": 0.0, "As1": -0.83, "As2": -0.7}, "mean_basin_volumes_Å3": {"Sr": 19.4, "Ag": 19.5, "As": 25.6}}, "structure": {"cell": {"a": 16.483, "b": 4.393, "c": 7.915, "beta": 115.71}, "sites": [["Sr", "4i", 0.1444, 0, 0.0617], ["Ag", "4i", 0.0538, 0, 0.3945], ["Ag", "4i", 0.3112, 0, 0.559], ["Ag", "4i", 0.4001, 0, 0.3186], ["As", "4i", 0.2012, 0, 0.7215], ["As", "4i", 0.4829, 0, 0.8274]], "relaxed_in": "r²SCAN", "starting_structure": "a calculated one from the Alexandria database"}, "ground_state": {"method": "r²SCAN", "program": "our DFT code", "energy_above_hull_meV_per_atom": 29, "magnetic_order": "none"}, "run_times": {"this_property": ["Our DFT code, r²SCAN single point with Bader charges (12 atoms, 384 k-points): 16 s on 16 vCPUs (AMD EPYC)."]}}